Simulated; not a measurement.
{"formula": "Sc4IrZn2Al", "space_group": "R-3m", "property": "optical response and colour of a metal", "method": {"name": "r²SCAN", "program": "dft", "known_error": "In our tests on 21 metals, its reflectance near 633 nm missed the measured one by 4 percentage points in the median, but by 19 to 28 in copper, TiN and AuAl₂, and in an earlier test by 38 in VN."}, "notes": ["The spectrum is that of independent particles, without local fields or spin–orbit coupling. The free electrons' damping isn't calculated, but taken as 0.1 eV. The transitions between bands are smeared by 0.1 eV, and their lifetimes, which would smooth peaks and dips, are left out.", "A reflectance is a flat surface's at normal incidence, and the colour is that of its mirror reflection in daylight. They and ε are means over polarisations. The film is free-standing and has that mean ε, and the sunlight is AM1.5G. The sphere is far smaller than the wavelength, and a value for a range is a mean over photon energy.", "The lowest plasmon is taken as the first energy at which ε₁ rises through zero with an ε₂ under 2, or under 5 if that zero is sharp. The strongest peak of energy loss can lie far higher. Over 8 eV ε₁ often grazes zero, so the plasmon can be many eV wide, and another zero could have counted. Its energy hasn't been tested against measurement."], "structure": {"cell": {"a": 4.686, "c": 22.864}, "sites": [["Sc", "6c", 0, 0, 0.1191], ["Sc", "6c", 0, 0, 0.3704], ["Ir", "3a", 0, 0, 0], ["Zn", "6c", 0, 0, 0.2446], ["Al", "3b", 0, 0, 0.5]], "relaxed_in": "r²SCAN", "starting_structure": "a calculated one from the Alexandria database"}, "values": {"unscreened_plasma_energy_of_free_electrons_eV": 3.09, "least_unscreened_plasma_energy_over_polarisations_eV": 2.94, "polarisation_of_plasmon_and_onset": "none, as they are those of the mean ε", "lowest_plasmon_eV": 13.62, "interband_onset_eV": null, "reflectance_percent": {"450 nm": 44, "550 nm": 52, "633 nm": 54, "650 nm": 54}, "permittivity_at_633_nm": {"ε1": 0.46, "ε2": 21}, "interband_ε2": {"0.5 eV": 62, "0.75 eV": 34, "1 eV": 27, "1.25 eV": 25, "1.5 eV": 21, "2 eV": 20, "3 eV": 13, "5 eV": 10}, "colour_CIELAB": {"L*": 77, "a*": -1, "b*": 7, "C*": 7}, "sunlight_absorbed_by_an_opaque_piece_percent": 46, "daylight_through_a_10_nm_film_percent": 26, "width_of_hyperbolic_range_eV": 0.0, "absorption_of_a_small_sphere_in_water_um2_per_um3": {"400 to 700 nm": 16, "700 to 1350 nm": 5.8}, "mean_interband_ε2_from_800_to_2500_nm": 31}, "ground_state": {"method": "r²SCAN", "program": "dft", "energy_above_hull_meV_per_atom": 6, "magnetic_order": "none"}, "notes_on_the_results": {"notes": ["The free electrons' plasma energy is 3.09 eV (3.2 across c and 2.9 along c). The mean ε₁ first rises through zero at 0.97 eV, but with an ε₂ of 28 that is too damped to count as a plasmon. The lowest zero that is sharp, or has little loss, is the plasmon at 13.62 eV.", "The mean ε₂ of the transitions between bands is already over 1 at 0.3 eV, the lowest energy that is looked at, so no onset is given. A clear window, in which it stays under 1 just above the plasmon, is looked for only where the plasmon lies under 5 eV.", "At 633 nm, by axis, ε is 1.5 + 19i across c and −1.6 + 24i along c. Depending on the polarisation, it reflects 52% across c and 58% along c, a contrast of 6 points.", "The absorption of a small sphere of it in water has no strong, clear peak between 0.5 and 5 eV, but rises to 54 μm² per μm³ by 5 eV. The sphere's plasmon needs ε₁ near −3.5 and a small ε₂.", "From 0.73 eV to 1.56 eV, ε₁ is negative for one polarisation and positive for another, and that is the widest of several such stretches. But to count as hyperbolic it has to be larger in size than ε₂ in both, and no such range is 0.05 eV wide. Within that stretch it comes nearest at 0.86 eV, where ε is −10 + 34i across c and 7.9 + 25i along c."]}, "run_times": {"this_property": ["r²SCAN single point with independent-particle optics (8 atoms, 500 k-points, 113 bands, k·p interpolation between the k-points): 62 s on 4 vCPUs (AMD EPYC)."]}}